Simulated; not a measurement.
{"formula": "YCrW2O8", "space_group": "P2/c", "property": "phonon spectrum", "method": {"name": "harmonic phonons by finite displacements in r²SCAN+U", "program": "The DFT code for the forces and phonopy 4.13 for the interpolation, with our own scripts for the force constants and sums", "known_error": "In our tests of r²SCAN on magnetic insulators, mostly with a U, the highest optical frequency at Γ, without any longitudinal shift, was typically 1% from the measured one and at worst 35% (17 crystals), and the entropy, which lacks the spins' part, up to 22% too low (4)."}, "notes": ["The force constants are from frozen waves at 8 distinct wavevectors, on a superlattice that is at least 10 Å across.", "The LO–TO splitting is from Born charges and ε∞ found by perturbation theory with PBEsol+U, on the crystal as relaxed in PBEsol+U, with a U of 2.8 eV on Cr and 6.2 eV on W, so the longitudinal modes and the highest frequency are less sure than the rest.", "The optical frequencies at Γ are without the shift of the longitudinal modes.", "The sums over the modes are given whether or not the crystal survives to each temperature, and leave out anharmonicity, thermal expansion and the spins' part.", "An instability between the calculated wavevectors could be missed, as could a weak one to a uniform strain.", "The Debye temperature is that of a Debye spectrum with the same mean frequency, and can lie far from the usual one, which rests on the sound waves.", "The dispersion's lines are in the reciprocal axes of the conventional cell, and run from Γ up to the wave that doubles the primitive cell. A point with * is interpolated, which is least sure for the lowest branches, and can make a real mode imaginary. At ζ = 0 the longitudinal modes have their shift for that direction.", "Wavevectors q are in the reciprocal axes of the conventional cell.", "The values leave out spin–orbit coupling.", "The remaining notes are on the crystal's structure and ground state.", "The gap in r²SCAN+U may be too narrow, but a U on Mo or W can also open a gap in a crystal that is really a metal.", "The magnetic orders were compared without spin–orbit coupling, which is strong on W, and can change which is lowest.", "r²SCAN+U can choose the wrong magnetic order, or give one to a crystal that really has none."], "caution": "The crystal's structure or ground state is in some doubt; see the notes after the results.", "structure": {"cell": {"a": 5.201, "b": 5.598, "c": 10.793, "beta": 116.23}, "sites": [["Y", "2e", 0, 0.1704, 0.25], ["Cr", "2f", 0.5, 0.8261, 0.25], ["W", "4g", 0.2441, 0.3333, 0.9965], ["O", "4g", 0.1765, 0.3992, 0.616], ["O", "4g", 0.2555, 0.1082, 0.1252], ["O", "4g", 0.2773, 0.1474, 0.8565], ["O", "4g", 0.3288, 0.3802, 0.4083]], "relaxed_in": "r²SCAN+U (U = 1 eV on Cr and 3 eV on W)", "starting_structure": "a calculated one from the Materials Project"}, "values": {"has_imaginary_modes": false, "highest_frequency_cm-1": 820, "optical_frequencies_at_gamma_cm-1": [82, 94, 102, 116, 124, 138, 141, 150, 162, 166, 180, 192, 194, 199, 212, 212, 217, 227, 236, 239, 256, 259, 261, 271, 279, 280, 288, 298, 307, 315, 320, 328, 334, 335, 351, 355, 357, 380, 404, 415, 418, 444, 450, 455, 464, 473, 488, 495, 496, 504, 504, 524, 527, 528, 539, 540, 573, 576, 588, 609, 622, 625, 673, 693, 738, 753, 769, 771, 789], "highest_longitudinal_frequency_at_gamma_cm-1": 808, "frequencies_at_zone_boundary_cm-1": {"q = (0, 0, 1/2)": [53, 53, 60, 60, 99, 99, 111, 111, 133, 133, 153, 153, 180, 180, 191, 191, 208, 208, 218, 218, 221, 221, 247, 247, 269, 269, 278, 278, 300, 300, 306, 306, 314, 314, 325, 325, 345, 345, 360, 360, 393, 393, 417, 417, 449, 449, 462, 462, 485, 485, 493, 493, 506, 506, 526, 526, 538, 538, 567, 567, 576, 576, 625, 625, 683, 683, 735, 735, 767, 767, 782, 782], "q = (0, 1/2, 0)": [67, 68, 71, 83, 100, 103, 115, 117, 131, 134, 157, 171, 189, 190, 194, 196, 210, 215, 220, 226, 229, 232, 248, 249, 255, 264, 278, 281, 283, 283, 286, 309, 311, 315, 327, 354, 359, 359, 371, 386, 390, 392, 400, 412, 445, 448, 460, 471, 478, 494, 495, 495, 509, 513, 524, 525, 528, 537, 544, 576, 598, 603, 630, 632, 672, 675, 676, 734, 736, 776, 776, 820], "q = (0, 1/2, 1/2)": [75, 75, 83, 83, 95, 95, 112, 112, 132, 132, 175, 175, 182, 182, 190, 190, 212, 212, 227, 227, 230, 230, 248, 248, 266, 266, 272, 272, 285, 285, 293, 293, 316, 316, 338, 338, 365, 365, 379, 379, 388, 388, 406, 406, 454, 454, 460, 460, 486, 486, 495, 495, 500, 500, 527, 527, 540, 540, 573, 573, 586, 586, 630, 630, 665, 665, 712, 712, 753, 753, 803, 803], "q = (1/2, 0, 1/2)": [76, 76, 89, 89, 97, 97, 107, 107, 140, 140, 152, 152, 171, 171, 181, 181, 206, 206, 228, 228, 243, 243, 245, 245, 260, 260, 269, 269, 271, 271, 299, 299, 306, 306, 325, 325, 326, 326, 363, 363, 391, 391, 430, 430, 438, 438, 477, 477, 485, 485, 503, 503, 513, 513, 534, 534, 538, 538, 549, 549, 585, 585, 641, 641, 675, 675, 710, 710, 762, 762, 776, 776], "q = (1/2, 0, 0)": [78, 83, 88, 90, 96, 98, 114, 118, 127, 129, 134, 142, 172, 188, 192, 196, 196, 208, 212, 226, 236, 247, 248, 252, 255, 259, 270, 270, 277, 277, 285, 305, 306, 309, 309, 325, 337, 346, 360, 366, 369, 415, 416, 425, 443, 455, 458, 469, 491, 494, 496, 500, 520, 526, 527, 528, 530, 538, 545, 562, 579, 598, 606, 641, 659, 690, 712, 732, 751, 766, 769, 781], "q = (1/2, 1/2, 0)": [84, 92, 98, 104, 116, 126, 126, 129, 140, 141, 143, 150, 155, 163, 176, 184, 192, 214, 221, 225, 228, 236, 238, 254, 254, 257, 259, 264, 285, 289, 290, 305, 313, 314, 340, 343, 350, 352, 360, 382, 392, 398, 411, 422, 428, 450, 455, 470, 496, 501, 502, 506, 513, 514, 520, 526, 544, 544, 547, 554, 580, 597, 605, 640, 667, 694, 703, 741, 749, 756, 767, 789], "q = (1/2, 1/2, 1/2)": [90, 90, 100, 100, 111, 111, 131, 131, 139, 139, 146, 146, 159, 159, 191, 191, 206, 206, 214, 214, 238, 238, 240, 240, 251, 251, 273, 273, 283, 283, 293, 293, 317, 317, 337, 337, 348, 348, 374, 374, 398, 398, 416, 416, 434, 434, 476, 476, 488, 488, 507, 507, 514, 514, 530, 530, 537, 537, 549, 549, 587, 587, 623, 623, 669, 669, 728, 728, 761, 761, 775, 775]}, "dispersion_cm-1": {"(ζ, 0, 0)": {"ζ = 0": [0, 0, 0, 82, 95, 102, 116, 125, 138, 141, 150, 162, 166, 180, 192, 194, 199, 212, 213, 217, 227, 236, 239, 256, 259, 261, 273, 279, 285, 288, 298, 315, 320, 327, 328, 334, 349, 351, 355, 357, 380, 408, 415, 418, 447, 450, 455, 473, 488, 493, 495, 504, 504, 505, 524, 527, 539, 540, 571, 576, 588, 609, 622, 625, 646, 673, 693, 738, 759, 769, 771, 789], "ζ = 1/4*": [49, 62, 85, 88, 95, 96, 112, 131, 134, 136, 148, 151, 168, 173, 176, 182, 194, 212, 213, 224, 239, 239, 244, 258, 264, 265, 269, 273, 281, 291, 292, 310, 312, 317, 322, 324, 342, 345, 362, 364, 374, 407, 417, 436, 436, 443, 458, 472, 487, 493, 497, 500, 509, 517, 527, 532, 533, 538, 555, 575, 576, 605, 617, 646, 652, 676, 691, 742, 755, 764, 775, 787], "ζ = 1/2": [78, 83, 88, 90, 96, 98, 114, 118, 127, 129, 134, 142, 172, 188, 192, 196, 196, 208, 212, 226, 236, 247, 248, 252, 255, 259, 270, 270, 277, 277, 285, 305, 306, 309, 309, 325, 337, 346, 360, 366, 369, 415, 416, 425, 443, 455, 458, 469, 491, 494, 496, 500, 520, 526, 527, 528, 530, 538, 545, 562, 579, 598, 606, 641, 659, 690, 712, 732, 751, 766, 769, 781]}, "(0, ζ, 0)": {"ζ = 0": [0, 0, 0, 85, 94, 102, 116, 124, 138, 141, 150, 162, 166, 180, 194, 198, 199, 212, 213, 217, 227, 238, 239, 256, 259, 263, 271, 279, 280, 288, 298, 307, 320, 328, 334, 335, 349, 355, 357, 367, 388, 404, 415, 418, 444, 450, 462, 464, 473, 495, 496, 500, 504, 524, 527, 527, 528, 539, 540, 573, 587, 609, 622, 625, 672, 673, 693, 746, 753, 771, 789, 808], "ζ = 1/4*": [40, 52, 73, 89, 91, 104, 105, 108, 140, 141, 161, 170, 173, 180, 192, 194, 206, 215, 217, 224, 227, 240, 246, 249, 252, 268, 271, 271, 287, 289, 301, 303, 310, 322, 334, 337, 353, 358, 371, 379, 391, 392, 409, 414, 442, 455, 459, 468, 477, 488, 494, 500, 508, 520, 522, 528, 530, 535, 541, 574, 594, 605, 627, 627, 669, 674, 691, 736, 743, 774, 782, 816], "ζ = 1/2": [67, 68, 71, 83, 100, 103, 115, 117, 131, 134, 157, 171, 189, 190, 194, 196, 210, 215, 220, 226, 229, 232, 248, 249, 255, 264, 278, 281, 283, 283, 286, 309, 311, 315, 327, 354, 359, 359, 371, 386, 390, 392, 400, 412, 445, 448, 460, 471, 478, 494, 495, 495, 509, 513, 524, 525, 528, 537, 544, 576, 598, 603, 630, 632, 672, 675, 676, 734, 736, 776, 776, 820]}, "(0, 0, ζ)": {"ζ = 0": [0, 0, 0, 82, 94, 102, 116, 126, 138, 141, 150, 162, 166, 180, 192, 194, 199, 212, 216, 217, 227, 236, 239, 256, 259, 261, 276, 279, 288, 298, 299, 309, 315, 320, 328, 334, 348, 351, 355, 357, 380, 408, 415, 418, 446, 450, 455, 473, 475, 488, 495, 501, 504, 504, 524, 527, 539, 540, 549, 573, 576, 588, 622, 625, 673, 693, 738, 743, 769, 771, 771, 789], "ζ = 1/4*": [29, 29, 51, 75, 82, 105, 119, 125, 136, 139, 143, 160, 171, 180, 190, 195, 202, 213, 216, 217, 222, 230, 239, 255, 265, 265, 276, 280, 292, 299, 302, 310, 313, 320, 321, 334, 344, 346, 358, 360, 383, 404, 416, 418, 447, 449, 458, 467, 483, 485, 495, 497, 504, 507, 525, 527, 538, 539, 556, 574, 574, 582, 623, 625, 676, 690, 736, 740, 766, 770, 777, 787], "ζ = 1/2": [53, 53, 60, 60, 99, 99, 111, 111, 133, 133, 153, 153, 180, 180, 191, 191, 208, 208, 218, 218, 221, 221, 247, 247, 269, 269, 278, 278, 300, 300, 306, 306, 314, 314, 325, 325, 345, 345, 360, 360, 393, 393, 417, 417, 449, 449, 462, 462, 485, 485, 493, 493, 506, 506, 526, 526, 538, 538, 567, 567, 576, 576, 625, 625, 683, 683, 735, 735, 767, 767, 782, 782]}}, "density_of_states": {"bin_width_cm-1": 50, "percent_of_modes": [0, 6, 8, 8, 10, 10, 8, 7, 5, 8, 10, 4, 3, 3, 3, 5, 0]}, "mean_frequency_cm-1": 372, "mean_frequency_by_element_cm-1": {"Y": 191, "Cr": 271, "W": 187, "O": 454}, "debye_temperature_of_the_mean_frequency_K": 714, "widest_gap_cm-1": 0, "zero_point_energy_meV_per_atom": 69.3, "vibrational_free_energy_meV_per_atom": {"50 K": 69, "100 K": 68, "200 K": 60, "298 K": 44, "600 K": -38, "1000 K": -202}, "vibrational_entropy_J_per_K_mol_atoms": {"50 K": 1.1, "100 K": 4.2, "200 K": 11.6, "298 K": 18.3, "600 K": 33.1, "1000 K": 45.2}, "isochoric_heat_capacity_J_per_K_mol_atoms": {"50 K": 2.4, "100 K": 7.1, "200 K": 14.6, "298 K": 18.7, "600 K": 23.0, "1000 K": 24.2}, "isochoric_specific_heat_at_298_K_J_per_g_K": 0.353, "mean_on_site_force_constant_N_per_m": {"Y": 244, "Cr": 262, "W": 561, "O": 224}, "rms_displacement_along_one_axis_at_298_K_Å": {"Y": 0.071, "Cr": 0.065, "W": 0.056, "O": 0.078}, "rms_displacement_along_one_axis_at_0_K_Å": {"Y": 0.036, "Cr": 0.038, "W": 0.026, "O": 0.054}, "rms_displacement_by_axis_at_298_K_Å": {"Y": {"a": 0.076, "b": 0.071, "c": 0.075}, "Cr": {"a": 0.061, "b": 0.067, "c": 0.064}, "W": {"a": 0.053, "b": 0.057, "c": 0.056}, "O": {"a": 0.076, "b": 0.079, "c": 0.08}}}, "ground_state": {"method": "r²SCAN+U", "program": "dft", "energy_above_hull_meV_per_atom": 82, "magnetic_order": "ferromagnetic"}, "notes_on_the_results": {"notes": ["The zone's boundary is listed only where a wave doubles the cell. The softest mode there has 55% of its kinetic energy on W, 20% on Y and 18% on O. Y moves furthest.", "The spectrum has no gap wider than 6 cm⁻¹.", "The forces are those of its calculated ferromagnetic order at 0 K.", "The remaining notes are on the crystal's structure and ground state.", "A U works against bonds between atoms of Mo or W, and favours moments in their place. In this crystal, atoms of Mo or W have moments, and their polyhedra share edges or faces. Not all such neighbours really bond. But if these do, their moments, their couplings and the gap may be false, and a form with shorter bonds may be more stable. An oxide may also seem much more stable than it is: of 36 with such moments, the U lowered the energy above the hull in 28, and by over 100 meV per atom in 11."]}, "run_times": {"this_property": ["r²SCAN+U single point, 166 runs (spin-polarised): from 42 s (24 atoms, 192 k-points) to 7.4 min (48 atoms, 96 k-points) on 16 vCPUs, summing to 9.9 h.", "PBEsol+U single point, 4 runs (24 atoms, spin-polarised): from 17 s to 33 s (both of those: 36 k-points) on 4 vCPUs (Intel Xeon), summing to 91 s.", "PBEsol+U single point (24 atoms, 144 k-points, spin-polarised): 10 s on 16 vCPUs (AMD EPYC).", "PBEsol+U search for the lowest filling of the orbitals, 2 runs (24 atoms, 12 k-points, spin-polarised, light settings): 19 s to 3.4 min each on 4 vCPUs (Intel Xeon).", "PBEsol+U relaxation (24 atoms, 72 k-points, spin-polarised, 8 steps): 34 s on 16 vCPUs (Intel Xeon).", "PBEsol+U single point with band energies, 3 runs (24 atoms, 144 k-points, spin-polarised): from 31 s (bands at 96 k-points) to 49 s (bands at 30 k-points) on 16 vCPUs, summing to 1.9 min.", "PBEsol+U DFPT permittivity and Born charges with their ground state (24 atoms, 90 k-points, further k-points of its own for the field's response, spin-polarised): 6.5 min on 16 vCPUs (Intel Xeon).", "phonopy, phonon spectrum and thermal properties from given force constants (24 atoms): 7 s on 4 vCPUs (AMD EPYC).", "phonopy, phonon density of states from given force constants (24 atoms): 4 s on 4 vCPUs (AMD EPYC).", "phonopy, phonon dispersion from given force constants (24 atoms): 2 s on 4 vCPUs (AMD EPYC).", "Together these used 162 vCPU-hours."]}}